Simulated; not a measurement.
{"formula": "Pb2(CO3)F2", "space_group": "Pbcn", "property": "lattice thermal conductivity", "of": {"temperature_K": 300}, "method": {"name": "the phonons' Boltzmann equation with three-phonon, four-phonon and isotope scattering, and wave-like tunnelling between branches, on forces from r²SCAN", "program": "The DFT code, phono3py 4.13 and FourPhonon 1.3, with our own scripts for the force constants", "known_error": "In our tests near 300 K, some in PBEsol, crystals that were too anharmonic for this method or had imaginary modes came out at 0.3 to 4 times the measured value."}, "notes": ["The crystal is taken as perfectly ordered, and any mixing of its elements on one kind of site, as in a solid solution, would usually lower the conductivity, and greatly if their masses differ widely.", "Wavevectors q are in the reciprocal axes of the conventional cell.", "The vibrations are calculated without spin–orbit coupling, which can shift them with such heavy atoms.", "The remaining notes are on the crystal's structure and ground state.", "The gap in r²SCAN is typically 20 to 30% too narrow, by our tests.", "With spin–orbit coupling a gap in r²SCAN is usually too narrow, so it needn't be nearer the real one than the gap without."], "caution": "Some of these results are doubtful; see the notes after them.", "structure": {"cell": {"a": 8.074, "b": 8.341, "c": 6.83}, "sites": [["Pb", "8d", 0.1841, 0.1581, 0.0522], ["C", "4c", 0, 0.5188, 0.25], ["O", "4c", 0, 0.6731, 0.25], ["O", "8d", 0.1302, 0.4417, 0.1943], ["F", "8d", 0.1124, 0.1123, 0.3988]], "relaxed_in": "r²SCAN", "starting_structure": "a calculated one from the Materials Project"}, "values": {"conductivity_W_per_m_K": null}, "ground_state": {"method": "r²SCAN", "program": "dft", "energy_above_hull_meV_per_atom": 0, "magnetic_order": "none"}, "notes_on_the_results": {"notes": ["The conductivity isn't settled, since at 300 K the calculated widths of its phonons are on average 24.4% of their frequencies, counting none as over 100%, and we trust this perturbation theory only up to 8%. Without four-phonon scattering, whose calculated rates are unsure once they are so high, the mean width would be 10.3%. The fitted force constants give no imaginary phonon.", "The solution itself came to 0.66 W/(m K), as a mean over directions. That and the figures below may be far off, and count as no values. In our tests, crystals that were too anharmonic mostly came out at 0.4 to 0.9 times their measured conductivities, but CuI at 4 times. The force constants were fitted to the forces in 46 randomly displaced supercells, with Born charges found by perturbation theory with r²SCAN.", "By direction, the solution came to 0.69 W/(m K) along a, 0.70 along b and 0.59 along c.", "The heat capacity is 2.23 MJ/(m³ K). In displacements as large as classical thermal motion's, the cubic forces are 15% of the harmonic ones. The strongest bonds set that figure, which says little of a loosely held atom. Over all the modes, most of which carry little heat, the phonons' widths are on average 24.4% of their frequencies, and would be 10.3% without four-phonon scattering. Four-phonon collisions make 43% of the scattering of those that carry the heat.", "Half of the heat is carried by phonons below 27 cm⁻¹, and nine tenths below 183, in a spectrum that reaches 1468 and whose widest gap runs from 327 to 685. Half is carried by free paths of over 2.9 nm, in modes that hold 0.60% of the heat capacity. Half is carried by phonons that are faster than 1.4 km/s, and half by those that live longer than 1.9 ps. These medians follow whichever modes still carry the heat, so more scattering can raise them.", "By frequency, in steps of 50 cm⁻¹ from zero, the shares of the heat are 71, 11, 4, 4, 3 and 3%, with 3% above 300. By branch, counted from the lowest at each wavevector, the first 6 carry 26, 30, 10, 2, 1 and 1%, and the other 90 together 30%.", "These are the 8 modes with the largest shares of the heat on this mesh of 175 wavevectors, each with its number of equivalent wavevectors, its frequency, speed and lifetime, and their joint share: branch 2 at q = (0, 0, 1/7), ×2, 13 cm⁻¹, 1.8 km/s, 20 ps, 6.2%; branch 3 at q = (0, 0, 1/7), ×2, 20 cm⁻¹, 2.8 km/s, 5.9 ps, 4.2%; branch 1 at q = (0, 0, 1/7), ×2, 13 cm⁻¹, 1.8 km/s, 13 ps, 3.9%; branch 2 at q = (0, 1/5, 1/7), ×4, 18 cm⁻¹, 1.6 km/s, 7.3 ps, 3.3%; branch 1 at q = (0, 1/5, 0), ×2, 13 cm⁻¹, 1.6 km/s, 11 ps, 3.0%; branch 2 at q = (1/5, 1/5, 1/7), ×8, 21 cm⁻¹, 1.5 km/s, 4.2 ps, 3.0%; branch 1 at q = (1/5, 0, 0), ×2, 12 cm⁻¹, 1.5 km/s, 10 ps, 2.8%; branch 1 at q = (1/5, 0, 1/7), ×4, 17 cm⁻¹, 1.5 km/s, 6.3 ps, 2.8%. The modes nearest Γ also stand for the longer waves that the mesh misses, so their shares, and those of the lowest frequencies, depend on the mesh. The four-phonon rates are sampled at random, so the lifetime and share of a mode that is scattered mostly that way can be far off.", "It would be 26% higher without four-phonon scattering, the same with one isotope of each element, and the same by relaxation times, which treat every collision as resisting the flow. Tunnelling between modes gives 74% of it, or 0.49 W/(m K), which is left out of the shares of the heat above. Our own correction for the longest sound waves, which phono3py's mesh samples poorly, gives 5% of the conductivity. In grains of 100 nm, whose walls scatter every phonon, it is 0.65 W/(m K), or 98% as much. That includes 0.49 W/(m K) of tunnelling, which was calculated again with the walls' scattering added to the modes' widths. Of the heat in those grains, tunnelling aside, half is carried below 28 cm⁻¹ and nine tenths below 191, and the lowest three branches carry 63%. With tunnelling, the conductivity within such a grain is 0.68 W/(m K) along a, 0.69 along b and 0.56 along c. Tunnelling isn't calculated again for the mean values without four-phonon scattering and with one isotope of each element, but is held at 0.49 W/(m K).", "By the fitted force constants, the lowest optical mode at Γ is 41 cm⁻¹, with 96% of its kinetic energy on Pb; and the lowest mode of the waves that double the cell, at q = (0, 1/2, 0), is 29 cm⁻¹, with 87% of its kinetic energy on Pb. Under 40 cm⁻¹ the fit can be off by tens of cm⁻¹, and can hide a weak instability. A mode can be low because its atoms are heavy, so these shares needn't show which atom is held most loosely.", "At 300 K its phonons are strongly damped. Heat then also shifts their frequencies, which is left out, and can change the value by a third or more. The widths and the four-phonon share may be too high, and the conductivity too low, since the crystal has stiff bonds, with phonons up to 1468 cm⁻¹, and where such bonds swing, as in a molecular ion, this method can overstate four-phonon scattering.", "A separate calculation of its harmonic spectrum, by frozen waves, found no imaginary mode at its own wavevectors."]}, "run_times": {"this_property": ["Drawing of randomly displaced supercells: 2 s on 4 vCPUs (AMD EPYC).", "r²SCAN single point, 50 runs: from 14 s (96 atoms, 4 k-points) to 94 s (160 atoms, 2×2×2 k-mesh) on 16 vCPUs, summing to 23 min.", "r²SCAN DFPT permittivity and Born charges with their ground state (32 atoms, 24 k-points, further k-points of its own for the field's response): 19 s on 16 vCPUs (AMD EPYC).", "phono3py and FourPhonon, phonon Boltzmann transport with three-phonon scattering and randomly sampled four-phonon processes, after a fit of force constants to given forces (32 atoms, 175 three-phonon q-points): 10 min on 16 vCPUs (AMD EPYC).", "Together these used 9.0 vCPU-hours."]}}